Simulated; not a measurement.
{"formula": "Cr3B4", "space_group": "Immm", "property": "relaxed structure and formation energy", "method": {"name": "r²SCAN", "program": "dft", "known_error": "On magnetic metals in our tests, it missed measured formation enthalpies by 0.08 eV per atom and volumes by 2% on average."}, "notes": ["A learned potential took the relaxation's first steps, and DFT finished it. No distortion of lower symmetry was looked for, except any that an order of spins or orbitals brings, so the crystal may be unstable against one.", "The hull is built from a list of measured and predicted phases of these elements, in the same method. Most of those were relaxed by a learned potential and then loosely by DFT, which in a few left the potential's cell as it was.", "In our tests the cohesive energies of 22 transition metals missed by 0.4 eV per atom on average, and a compound carries its elements' errors in proportion.", "The states at the Fermi level are averaged over about 0.1 eV.", "A label such as Cr1 counts that element's sites, in the structure's order.", "Our list of phases has no other structure of this formula, so none was compared.", "r²SCAN puts the magnetic metals Cr, Fe and Co too low in energy beside many of their compounds, so one that has been made can seem unstable, most of all where that element is among its competing phases. In our tests, the formation energies of CoSb, Co₂P, Zr₂Co, HfCo₂, FeGe, FeSi and Cr₃Si lay about 0.1 to 0.2 eV per atom above measured ones, but those of Pt's alloys with Cr or Fe (CrPt₃, FePt, FePt₃ and Fe₃Pt) lay about as far below.", "r²SCAN can give a metal moments that are too large, or that the real one lacks, and can choose the wrong order."], "caution": "Some of these results are doubtful; see the notes after them.", "values": {"formation_energy_eV_per_atom": -0.382, "energy_above_hull_meV_per_atom": 11, "cohesive_energy_eV_per_atom": 5.41, "band_gap_eV": 0.0, "states_at_fermi_level_per_eV_per_atom": 0.44, "unenhanced_sommerfeld_coefficient_mJ_per_K2_per_mol_of_atoms": 1.03, "density_g_per_cm3": 5.77, "volume_Å3_per_atom": 8.2, "magnetic_order": "antiferromagnetic", "kind_of_order_is_decided_in_this_method": true, "net_moment_μB_per_formula_unit": 0.0, "dimensions_of_bonding": 3, "is_polar": false, "nearest_neighbours_Å": {"B–B": 1.7, "Cr–B": 2.16}, "neighbours": {"Cr1": "12 B (8 at 2.28 and 4 at 2.37 Å) and 8 Cr (4 at 2.79, 2 at 2.91 and 2 at 3.07 Å)", "Cr2": "7 B (2 at 2.16, 4 at 2.19 and 1 at 2.23 Å) and 10 Cr at 2.69 to 3.07 Å", "B1": "3 B (1 at 1.70 and 2 at 1.74 Å) and 6 Cr (2 at 2.16 and 4 at 2.28 Å)", "B2": "2 B at 1.74 Å (113° apart) and 7 Cr (4 at 2.19, 1 at 2.23 and 2 at 2.37 Å)"}, "lowest_mixture_of_other_formulas": [{"formula": "CrB", "space_group": "I4_1/amd", "share_of_atoms": 0.571, "formation_energy_eV_per_atom": -0.424, "structure_is_from": "the Materials Project"}, {"formula": "CrB2", "space_group": "P6/mmm", "share_of_atoms": 0.429, "formation_energy_eV_per_atom": -0.351, "structure_is_from": "the Materials Project"}], "energy_above_that_mixture_meV_per_atom": 11}, "measured": ["Measured at an unlisted temperature: a = 2.952 Å, b = 2.986 Å and c = 13.020 Å (Acta Chemica Scandinavica, 1961; COD 1511725). The relaxed volume is the same. In the measured cell, the relaxed fractional coordinates put every atom within 0.02 Å of its measured place.", "The measured hardness is 21.9 GPa, a Vickers hardness (quoted by Miao et al., arXiv:1503.02043, 2015).", "Measured: band gap 0 eV (metallic, no gap).", "Measured: density 5.76 g/cm³ (theoretical density).", "Measured: density 5.76 g/cm³ (orthorhombic).", "Measured: formation enthalpy -281.2 kJ/mol (orthorhombic, 298 K).", "Measured: volume 8.20 Å³/atom (diffraction)."], "structure": {"cell": {"a": 2.913, "b": 3.066, "c": 12.849}, "sites": [["Cr", "2a", 0, 0, 0], ["Cr", "4j", 0.5, 0, 0.1853], ["B", "4i", 0, 0, 0.4337], ["B", "4j", 0.5, 0, 0.3592]], "relaxed_in": "r²SCAN", "before_relaxation": {"source": "a measured one from the Crystallography Open Database", "space_group": "Immm", "cell": {"a": 2.952, "b": 2.986, "c": 13.02}, "sites": [["Cr", "2a", 0, 0, 0], ["Cr", "4j", 0.5, 0, 0.1861], ["B", "4i", 0, 0, 0.4351], ["B", "4j", 0.5, 0, 0.3607]]}}, "notes_on_the_results": {"notes": ["The formation energy is relative to antiferromagnetic bcc Cr and α-rhombohedral B.", "The relaxed crystal is itself among the listed phases, one from the Materials Project, and the Materials Project or the COD lists a sample in its space group.", "In its magnetic order, a distortion strains the crystal by up to 0.5%, which is averaged out in the structure that is given."]}, "run_times": {"relaxation_and_ground_state": ["r²SCAN single point, 12 runs (7 atoms): from 3 s (800 k-points, light settings) to 89 s (675 k-points, spin-polarised, light settings) on 4 vCPUs (AMD EPYC), summing to 6.0 min.", "r²SCAN single point, 20 runs (spin-polarised): from 6 s to 78 s (both of those: 14 atoms, 400 k-points, light settings) on 16 vCPUs, summing to 6.5 min.", "r²SCAN relaxation, 7 runs (spin-polarised): from 23 s (7 atoms, 675 k-points, 6 steps) to 7.7 min (14 atoms, 405 k-points, 9 steps) on 16 vCPUs, summing to 20 min.", "r²SCAN relaxation, with its SCF unconverged, 2 runs (spin-polarised): 91 s (7 atoms, 576 k-points, 2 steps) and 2.4 min (14 atoms, 405 k-points) on 16 vCPUs (Intel Xeon).", "r²SCAN single point with band energies (14 atoms, 756 k-points, bands at 477 k-points, spin-polarised): 63 s on 16 vCPUs (AMD EPYC).", "Together these used 8.7 vCPU-hours."]}}